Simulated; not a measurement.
{"material": "amorphous Sb₃₄Te₃₄Se₃₂", "family": "selector and phase-change alloys", "design": {"base": "Sb", "second": "Se", "second_percent": 32, "third": "Te", "third_percent": 34, "fourth": null, "fourth_percent": 0}, "nominal_atomic_percent": {"Sb": 34.0, "Se": 32.0, "Te": 34.0}, "method": "One cell of this glass, which learned potentials quenched from the melt and DFT then relaxed. One cell's values scatter about the glass's. The melts were cooled under a load, which was chosen to bring six trial glasses near their measured densities. So fast a quench leaves more disorder than a real glass has, and the composition may really crystallise or unmix. The cells were relaxed in r²SCAN+rVV10 at one k-point, without spin, first by VASP and then more tightly by our DFT code, which moved this cell's atoms by up to 0.07 Å. The density, the neighbours, the spectrum and HSE06's levels are our DFT code's, of the cells as it left them. The moduli, the formation energy and any dielectric constant are VASP's, of the cells as VASP had left them. A cell counts as relaxed if no force is over 0.15 eV/Å. A learned potential proposes how the ions follow a strain or a field, and directions in which it slides are pinned. That can leave one cell's modulus a fifth too high. The moduli are Voigt's averages, an upper bound. Neighbours are counted within 0.4 Å of the sum of their covalent radii but not across four-membered rings, and their means are over the atoms. The mean bond length averages each kind of bond's median. The formation energy is from the elements' crystals and molecules, whose runs had their own cutoff and k-meshes, with no correction. The electrons' responses are plain r²SCAN's. The spectrum is our DFT code's, of independent electrons on a 2×2×2 mesh, with the empty bands raised by HSE06's shift. Tauc's line is fitted where α is 100,000 to 400,000 per cm. The index is at 1550 nm, from that spectrum alone. The index leaves out the defects' absorption, below the Tauc gap or under 0.25 eV in r²SCAN. From that cut up to the foot of the range of Tauc's fit, or to 0.2 eV above the cut if that is higher, ε₂ is capped by a curve of Tauc's form, (1 − cut/E)², which is scaled to meet the spectrum there, so that ε₂ falls to zero with no step. That shape is a choice. The cut, and the share of ε₂ that the cap keeps, are the whole glass's. A nearly gapless cell's index can be a fifth from the others'. In plain r²SCAN this cell's gap is 0.27 eV at Γ, but 0.05 eV on the spectrum's mesh, so a gap at Γ overstates its band gap.", "check_against_measurements": {"summary": "Against measurements on chalcogenide films and glasses, this method's mean error, and its root-mean-square error in a change, were: density 3% low and 4% (32 cases, and 1 with no value); Young's modulus 14% low and 20% (32 cases); index 7% high and 11% (18 cases); dielectric constant κ 4% high and 24% (8 cases, and 2 with no value); Tauc gap 22% low and 29% (27 cases). Over amorphous materials of all sorts, they were 1% high and 2% for 50 bond lengths, and 1% high and 13% for 53 coordination numbers. Between like materials the Tauc gap did no better than predicting no change. There were too few cases to judge dielectric constant κ. No formation energy or thermal conductivity was compared. The check didn't have the cap on the spectrum, or our DFT code's relaxation, spectra and levels, so the errors with those are untested.", "properties": {"density": {"bar": "met", "least_change_taken_as_resolved": "10%"}, "Young's modulus": {"bar": "missed, with an error in a change of 20%, against a bar of 13% and 44% for predicting no change", "least_change_taken_as_resolved": "22%"}, "refractive index": {"bar": "missed, with an error in a change of 11%, against a bar of 3.5% and 22% for predicting no change", "least_change_taken_as_resolved": "13%"}, "mean bond length": {"bar": "missed, with an error in a change of 2.7% among films, against a bar of 2% and 22% for predicting no change", "least_change_taken_as_resolved": "4%"}, "mean coordination number": {"bar": "missed, with an error in a change of 13% (15% among films), against a bar of 10% and 69% for predicting no change", "least_change_taken_as_resolved": "17%"}}, "failed": {"Tauc gap, between like materials": "an error in a change of 29%, against a bar of 9% and 24% for predicting no change"}}, "atoms_in_the_cell": {"Sb": 34, "Se": 32, "Te": 34}, "density_g_per_cm3": 5.554, "youngs_modulus_gpa": null, "mean_coordination": 2.72, "mean_bond_length_angstrom": 2.784, "formation_energy_ev_per_atom": -0.086, "refractive_index": 4.171, "tauc_gap_ev": 0.781, "bulk_modulus_gpa": null, "shear_modulus_gpa": null, "hse06_gap_between_levels_at_gamma_ev": 0.381, "failures": ["It gave no response to a field. As VASP had left it, its gap in r²SCAN is under 0.25 eV, which is too narrow for a finite field."], "structure_from_the_learned_potential": {"cubic_cell_side_angstrom": 14.764, "positions_angstrom": {"Sb": [[3.307, 5.181, 3.108], [1.883, 10.524, 6.252], [5.476, 1.562, 5.068], [6.772, 11.673, 10.831], [12.368, 9.986, 5.063], [8.272, 8.127, 12.473], [8.423, 3.6, 11.685], [6.871, 2.104, 0.357], [14.515, 5.253, 1.104], [9.834, 6.891, 6.826], [4.805, 9.231, 3.496], [2.863, 12.652, 2.555], [7.118, 5.256, 4.373], [7.878, 13.843, 6.934], [11.094, 0.611, 10.993], [12.08, 12.724, 2.517], [3.72, 4.284, 14.034], [12.225, 8.678, 0.566], [11.745, 3.937, 8.66], [1.221, 8.309, 13.496], [5.864, 10.342, 7.217], [5.252, 1.691, 9.019], [14.208, 11.826, 9.622], [3.799, 7.01, 6.774], [1.816, 3.361, 6.834], [14.589, 1.013, 9.325], [10.065, 5.268, 0.331], [0.853, 1.583, 2.102], [4.614, 7.985, 11.006], [3.263, 0.687, 13.946], [11.676, 4.903, 4.37], [9.525, 13.618, 14.553], [5.548, 10.432, 14.548], [0.091, 14.147, 5.263]], "Se": [[3.076, 10.277, 1.389], [7.572, 4.564, 14.555], [2.219, 0.675, 4.195], [4.051, 11.488, 5.123], [9.087, 1.302, 13.816], [6.999, 2.157, 7.111], [6.207, 8.165, 5.718], [12.303, 14.381, 8.905], [1.714, 3.364, 9.489], [9.706, 13.855, 2.371], [12.301, 6.929, 6.025], [4.019, 2.959, 1.575], [1.721, 2.768, 13.339], [13.737, 9.62, 7.87], [10.598, 4.811, 12.396], [7.978, 10.651, 13.13], [5.884, 13.212, 8.493], [1.966, 6.545, 0.819], [10.036, 4.096, 6.38], [4.427, 4.395, 5.379], [6.563, 13.912, 4.708], [3.417, 9.322, 8.165], [12.076, 12.662, 5.17], [3.407, 1.073, 7.323], [9.072, 7.85, 0.13], [13.136, 6.961, 2.462], [6.219, 14.035, 12.249], [5.866, 7.411, 13.229], [5.404, 2.487, 12.864], [2.498, 6.643, 11.785], [9.635, 2.311, 9.517], [0.64, 11.943, 3.787]], "Te": [[12.355, 14.051, 14.064], [3.913, 10.657, 11.695], [10.524, 6.46, 9.551], [9.343, 12.855, 10.062], [10.685, 10.025, 2.759], [5.787, 6.546, 2.198], [13.175, 2.683, 11.163], [2.197, 7.738, 4.522], [14.451, 10.416, 0.642], [13.898, 2.275, 6.734], [4.724, 4.494, 9.645], [13.225, 0.661, 3.322], [12.81, 2.151, 14.727], [3.129, 14.15, 11.437], [5.994, 13.298, 14.698], [8.385, 11.238, 5.65], [10.402, 10.001, 7.144], [7.382, 5.42, 9.715], [7.469, 9.161, 9.302], [10.882, 2.755, 1.81], [9.542, 6.415, 3.232], [1.194, 13.754, 0.414], [6.945, 10.732, 2.286], [12.491, 11.07, 13.283], [0.368, 4.109, 3.666], [0.834, 6.313, 7.1], [7.729, 2.659, 3.481], [0.358, 13.9, 11.701], [13.582, 6.882, 13.024], [10.947, 10.747, 10.751], [13.378, 8.25, 10.114], [0.995, 9.67, 10.788], [1.628, 12.795, 8.091], [14.764, 5.438, 9.63]]}}, "structure_relaxed_by_dft": {"cubic_cell_side_angstrom": 14.873, "positions_angstrom": {"Sb": [[3.402, 5.269, 3.12], [1.799, 10.542, 6.083], [5.735, 1.556, 5.028], [6.789, 11.846, 10.876], [12.559, 10.36, 5.177], [8.348, 8.071, 12.327], [8.307, 3.665, 11.561], [6.858, 1.957, 0.281], [14.557, 5.224, 1.203], [9.933, 7.259, 7.024], [4.791, 9.294, 3.411], [2.789, 12.631, 2.452], [7.166, 5.368, 4.253], [8.009, 13.736, 7.082], [11.374, 0.82, 10.863], [12.07, 13.07, 2.585], [3.648, 4.103, 14.177], [12.185, 8.551, 0.925], [11.544, 3.931, 8.365], [0.929, 8.443, 13.972], [5.769, 10.431, 7.133], [5.562, 1.695, 9.041], [14.108, 11.968, 9.594], [3.882, 7.104, 6.818], [2.412, 3.435, 7.453], [14.813, 1.086, 9.39], [9.802, 5.109, 0.132], [0.811, 1.603, 2.277], [4.919, 8.162, 10.555], [3.051, 0.485, 14.173], [11.558, 5.189, 4.395], [9.51, 13.703, 14.659], [5.705, 10.338, 14.6], [0.189, 14.32, 5.394]], "Se": [[3.104, 10.222, 1.365], [7.331, 4.442, 14.524], [2.275, 0.533, 4.163], [3.983, 11.588, 5.157], [9.08, 1.297, 13.937], [7.221, 2.157, 7.072], [6.199, 8.164, 5.763], [12.453, 14.792, 8.703], [2.068, 3.116, 10.056], [9.681, 14.035, 2.395], [12.292, 7.156, 5.95], [3.989, 3.009, 1.678], [1.562, 2.629, 13.669], [13.706, 9.584, 8.092], [10.505, 4.636, 12.424], [8.069, 10.53, 13.229], [5.895, 13.159, 8.572], [1.868, 6.617, 0.851], [9.706, 4.562, 6.339], [4.583, 4.514, 5.313], [6.672, 13.956, 4.897], [3.385, 9.423, 8.152], [12.05, 12.958, 5.227], [3.656, 1.012, 7.464], [9.146, 7.619, 14.77], [13.412, 6.964, 2.763], [5.956, 14.113, 12.241], [5.949, 7.254, 12.812], [5.225, 2.329, 12.998], [2.534, 6.812, 11.747], [9.649, 2.375, 9.493], [0.622, 11.972, 3.858]], "Te": [[12.312, 14.026, 14.045], [4.164, 10.698, 11.589], [10.849, 6.387, 9.583], [9.455, 13.224, 10.8], [10.819, 10.203, 2.969], [5.773, 6.724, 2.051], [13.291, 3.068, 10.85], [2.147, 7.804, 4.666], [14.463, 10.197, 0.971], [14.754, 2.29, 6.702], [4.96, 4.47, 9.668], [13.099, 0.95, 3.472], [12.917, 2.032, 14.285], [2.971, 14.123, 11.624], [5.963, 13.206, 14.684], [8.53, 11.158, 5.862], [10.809, 10.277, 7.414], [7.572, 5.481, 9.458], [7.449, 9.302, 9.387], [11.721, 2.799, 1.707], [9.551, 6.543, 2.995], [0.996, 13.636, 0.419], [6.935, 10.922, 2.252], [12.269, 10.947, 13.565], [0.529, 4.087, 3.723], [0.921, 6.326, 7.702], [7.878, 2.753, 3.389], [0.126, 14.02, 11.744], [13.521, 6.937, 13.32], [11.084, 11.023, 10.998], [13.625, 8.31, 10.461], [0.873, 10.049, 11.02], [1.383, 13.063, 7.908], [0.804, 5.616, 10.359]]}}, "structure_as_vasp_had_left_it": {"cubic_cell_side_angstrom": 14.871, "positions_angstrom": {"Sb": [[3.39, 5.278, 3.131], [1.791, 10.562, 6.093], [5.717, 1.571, 5.019], [6.767, 11.839, 10.871], [12.566, 10.355, 5.191], [8.306, 8.064, 12.31], [8.3, 3.634, 11.594], [6.863, 1.969, 0.311], [14.554, 5.216, 1.218], [9.908, 7.265, 7.036], [4.79, 9.293, 3.41], [2.798, 12.645, 2.457], [7.164, 5.389, 4.249], [8.004, 13.758, 7.072], [11.354, 0.789, 10.859], [12.084, 13.063, 2.574], [3.659, 4.138, 14.173], [12.196, 8.551, 0.928], [11.52, 3.92, 8.368], [0.948, 8.429, 13.965], [5.769, 10.45, 7.122], [5.547, 1.678, 9.034], [14.116, 11.953, 9.635], [3.905, 7.105, 6.819], [2.402, 3.421, 7.427], [14.807, 1.06, 9.379], [9.823, 5.124, 0.134], [0.834, 1.601, 2.247], [4.869, 8.168, 10.566], [3.085, 0.519, 14.167], [11.553, 5.197, 4.399], [9.514, 13.69, 14.655], [5.675, 10.338, 14.594], [0.166, 14.323, 5.364]], "Se": [[3.103, 10.228, 1.353], [7.345, 4.452, 14.513], [2.282, 0.526, 4.148], [3.977, 11.607, 5.158], [9.084, 1.296, 13.95], [7.212, 2.161, 7.067], [6.211, 8.177, 5.739], [12.446, 14.727, 8.716], [2.049, 3.088, 10.026], [9.693, 14.035, 2.398], [12.276, 7.165, 5.966], [3.996, 3.017, 1.672], [1.579, 2.65, 13.649], [13.696, 9.575, 8.112], [10.522, 4.603, 12.418], [8.044, 10.528, 13.212], [5.883, 13.156, 8.552], [1.886, 6.594, 0.856], [9.68, 4.576, 6.335], [4.607, 4.526, 5.326], [6.67, 13.967, 4.882], [3.393, 9.435, 8.148], [12.071, 12.962, 5.226], [3.658, 0.999, 7.422], [9.172, 7.641, 14.739], [13.426, 6.968, 2.783], [5.978, 14.131, 12.235], [5.898, 7.274, 12.839], [5.241, 2.348, 13.001], [2.508, 6.753, 11.749], [9.631, 2.355, 9.488], [0.621, 11.968, 3.849]], "Te": [[12.324, 14.024, 14.028], [4.112, 10.718, 11.602], [10.818, 6.374, 9.602], [9.424, 13.214, 10.865], [10.824, 10.206, 2.977], [5.764, 6.737, 2.036], [13.275, 3.04, 10.846], [2.154, 7.797, 4.67], [14.488, 10.193, 0.977], [14.726, 2.273, 6.697], [4.934, 4.45, 9.681], [13.122, 0.944, 3.451], [12.937, 2.043, 14.27], [3.023, 14.134, 11.616], [5.984, 13.215, 14.682], [8.534, 11.172, 5.857], [10.802, 10.29, 7.426], [7.551, 5.47, 9.496], [7.413, 9.289, 9.383], [11.727, 2.839, 1.681], [9.559, 6.555, 2.967], [1.013, 13.655, 0.408], [6.936, 10.924, 2.238], [12.304, 10.946, 13.568], [0.544, 4.074, 3.741], [0.94, 6.334, 7.675], [7.888, 2.765, 3.383], [0.168, 14.016, 11.756], [13.519, 6.92, 13.335], [11.069, 11.011, 11.012], [13.609, 8.281, 10.468], [0.903, 9.99, 11.016], [1.373, 13.045, 7.927], [0.763, 5.604, 10.333]]}}, "notes_on_the_results": {"why_null": "Values of youngs_modulus_gpa, bulk_modulus_gpa and shear_modulus_gpa that aren't known to be sound are left out."}, "run_times": ["melt and quench on a learned NEP in LAMMPS, and an anneal on PET-MAD-S 1.6, 6 runs (100 atoms): 922 to 1,034 s each on 4 vCPUs (AMD EPYC).", "r²SCAN+rVV10 relaxation in our DFT code, 5 runs (100 atoms): 93 to 376 s each on 8 vCPUs (AMD EPYC).", "r²SCAN optical spectrum and HSE06 levels in our DFT code, 5 runs (100 atoms): 124 to 180 s each on 16 vCPUs (AMD EPYC)."]}